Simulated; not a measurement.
{"material": "amorphous B₆₈H₃₂ at 2.122 g/cm³", "family": "covalent amorphous films", "design": {"base": "B", "second": "H", "second_percent": 32, "third": null, "third_percent": 0, "fourth": null, "fourth_percent": 0, "packing": 104}, "nominal_atomic_percent": {"B": 68.0, "H": 32.0}, "method": "One cell of this glass, which learned potentials quenched from the melt and DFT then relaxed. One cell's values scatter about the glass's. Springs hindered gas molecules from forming while it was hot, and where there is Si they also hinder any O from bonding to C or H. The density is an input. So fast a quench leaves far more dangling bonds than a real film has, and the composition may really crystallise or unmix. VASP then calculated the cells in r²SCAN+rVV10 at one k-point, without spin. A cell counts as relaxed if no force is over 0.15 eV/Å. A learned potential proposes how the ions follow a strain or a field, and directions in which it slides are pinned. That can leave one cell's modulus a fifth too high. The moduli are Voigt's averages, an upper bound. Neighbours are counted within 0.4 Å of the sum of their covalent radii but not across four-membered rings, and their means are over the atoms other than hydrogen. The mean bond length averages each kind of bond's median, and leaves out bonds to hydrogen. The formation energy is from the elements' crystals and molecules, whose runs had their own cutoff and k-meshes, with no correction. The electrons' responses are plain r²SCAN's. The spectrum is of independent electrons on a finer mesh, with the empty bands raised by HSE06's shift. The index is at 633 nm, from ε∞ in a finite field, with that spectrum's dispersion. A defect's absorption can pull a cell's index below √ε∞.", "check_against_measurements": {"summary": "Against measurements on deposited films, at their measured densities, this method's mean error, and its root-mean-square error in a change, were: Young's modulus 15% high and 31% (9 cases, and 4 with no value); index 31% high and 76% (10 cases, and 7 with no value); dielectric constant κ 4% low and 23% (13 cases, and 1 with no value). Over amorphous materials of all sorts, they were 1% high and 2% for 50 bond lengths, and 1% high and 13% for 53 coordination numbers. The index did no better than predicting no change. No formation energy or thermal conductivity was compared.", "properties": {"Young's modulus": {"bar": "missed, with an error in a change of 31%, against a bar of 22% and 143% for predicting no change", "least_change_taken_as_resolved": "37%"}, "dielectric constant κ": {"bar": "missed, with an error in a change of 23%, against a bar of 15% and 40% for predicting no change", "least_change_taken_as_resolved": "27%"}, "mean bond length": {"bar": "missed, with an error in a change of 2.7% among films, against a bar of 2% and 22% for predicting no change", "least_change_taken_as_resolved": "4%"}, "mean coordination number": {"bar": "missed, with an error in a change of 13% (15% among films), against a bar of 10% and 69% for predicting no change", "least_change_taken_as_resolved": "17%"}}, "failed": {"refractive index": "an error in a change of 76%, against a bar of 3.5% and 18% for predicting no change"}}, "atoms_in_the_cell": {"B": 87, "H": 41}, "density_g_per_cm3": 2.122, "youngs_modulus_gpa": 240.22, "mean_coordination": 6.287, "mean_bond_length_angstrom": 1.75, "formation_energy_ev_per_atom": 0.127, "pressure_gpa": 21.631, "bulk_modulus_gpa": 173.012, "shear_modulus_gpa": 94.68, "failures": [], "structure_from_the_learned_potential": {"cubic_cell_side_angstrom": 9.159, "positions_angstrom": {"B": [[1.984, 8.709, 0.223], [3.461, 8.537, 8.342], [1.039, 3.512, 5.424], [3.495, 7.195, 7.349], [8.032, 1.502, 3.691], [8.888, 3.245, 0.524], [0.492, 0.151, 5.693], [4.311, 5.558, 3.516], [6.392, 2.053, 1.298], [2.573, 0.295, 1.637], [7.015, 7.574, 7.909], [6.196, 8.039, 0.202], [0.195, 6.696, 1.37], [6.309, 6.409, 8.97], [4.286, 1.796, 6.776], [2.911, 4.725, 3.779], [3.477, 0.31, 6.901], [6.634, 3.613, 2.254], [7.737, 5.976, 8.246], [0.532, 1.939, 2.981], [7.895, 7.033, 2.136], [4.975, 2.385, 8.166], [7.941, 8.651, 8.985], [3.461, 3.028, 7.739], [0.496, 7.734, 6.387], [2.51, 3.078, 0.148], [4.969, 6.869, 6.221], [1.894, 5.208, 6.442], [8.902, 1.303, 6.662], [1.776, 5.816, 4.709], [2.241, 2.439, 5.311], [0.467, 9.126, 7.408], [2.807, 5.658, 7.832], [6.395, 0.248, 5.655], [7.988, 1.731, 0.487], [7.126, 8.386, 1.509], [0.429, 1.939, 1.27], [8.023, 7.031, 5.986], [8.049, 0.585, 5.09], [2.502, 7.467, 4.565], [1.987, 0.476, 7.935], [1.984, 6.974, 6.184], [7.192, 8.141, 4.949], [4.97, 1.56, 0.561], [3.487, 8.225, 0.876], [8.756, 7.486, 7.85], [6.389, 6.856, 1.421], [0.564, 7.841, 0.161], [7.252, 1.418, 6.582], [2.605, 1.753, 6.786], [3.501, 7.809, 5.808], [4.31, 4.33, 4.795], [0.143, 6.237, 8.864], [8.847, 8.1, 4.917], [5.129, 5.021, 6.256], [7.209, 3.296, 0.534], [7.862, 5.851, 0.856], [5.328, 5.812, 4.792], [4.173, 3.15, 0.267], [6.393, 0.135, 7.367], [3.523, 4.425, 6.824], [8.784, 0.822, 2.169], [0.511, 4.161, 6.911], [2.226, 4.771, 0.156], [8.923, 3.091, 3.848], [6.334, 2.042, 3.033], [4.916, 0.666, 7.927], [4.861, 8.944, 0.222], [8.002, 0.919, 8.083], [4.229, 7.164, 4.272], [7.24, 3.114, 3.933], [2.867, 6.361, 3.422], [8.79, 8.305, 1.477], [0.315, 3.571, 2.206], [6.345, 7.836, 6.373], [8.073, 4.302, 3.1], [1.872, 2.218, 8.127], [4.241, 0.4, 1.661], [0.904, 3.616, 8.59], [1.167, 5.208, 8.078], [2.61, 4.173, 5.296], [4.457, 5.812, 7.565], [3.348, 1.944, 1.41], [1.814, 1.387, 0.535], [0.911, 2.448, 6.675], [8.047, 4.356, 1.462], [7.158, 0.878, 2.18]], "H": [[6.436, 5.789, 4.419], [5.696, 4.305, 2.277], [2.421, 5.367, 1.138], [0.297, 8.897, 2.42], [3.633, 7.118, 1.212], [3.309, 2.506, 2.449], [1.524, 1.563, 3.432], [7.975, 5.879, 5.787], [7.879, 6.71, 3.234], [5.53, 6.539, 2.122], [0.054, 3.936, 4.791], [6.755, 3.432, 4.943], [4.725, 5.343, 2.464], [4.783, 3.29, 4.542], [5.239, 5.686, 8.654], [1.422, 0.539, 5.105], [6.663, 7.849, 3.96], [2.441, 6.676, 2.404], [4.794, 8.025, 3.711], [5.917, 2.946, 7.808], [7.554, 5.055, 7.573], [5.498, 0.607, 4.998], [4.822, 2.122, 5.799], [6.468, 8.995, 2.465], [0.652, 5.765, 4.36], [6.12, 4.468, 6.572], [8.122, 5.306, 3.683], [4.724, 0.233, 2.707], [2.086, 0.069, 2.669], [4.652, 4.119, 0.72], [0.171, 7.777, 3.913], [0.941, 6.2, 2.101], [5.316, 1.811, 3.558], [2.795, 1.888, 4.431], [3.599, 9.086, 5.671], [8.522, 4.292, 6.747], [6.698, 3.795, 8.785], [1.276, 4.227, 2.175], [2.04, 8.399, 4.049], [6.838, 2.503, 6.461], [2.646, 3.936, 2.976]]}}, "structure_relaxed_by_dft": {"cubic_cell_side_angstrom": 9.159, "positions_angstrom": {"B": [[2.039, 8.685, 0.303], [3.51, 8.552, 8.434], [1.134, 3.266, 5.312], [3.556, 7.259, 7.373], [8.112, 1.57, 3.755], [8.861, 3.137, 0.444], [0.465, 0.204, 5.69], [4.25, 5.557, 3.481], [6.375, 2.087, 1.32], [2.605, 0.295, 1.718], [7.014, 7.729, 7.929], [6.164, 8.068, 0.245], [0.189, 6.663, 1.388], [6.305, 6.467, 8.947], [4.236, 1.752, 6.82], [2.835, 4.722, 3.782], [3.46, 0.239, 6.958], [6.642, 3.642, 2.208], [7.734, 6.112, 8.189], [0.606, 1.967, 2.968], [7.908, 7.005, 2.152], [4.922, 2.373, 8.18], [7.942, 8.759, 9.134], [3.415, 3.024, 7.722], [0.539, 7.782, 6.407], [2.482, 3.054, 0.154], [5.003, 6.846, 6.205], [1.906, 5.258, 6.442], [8.835, 1.293, 6.669], [1.755, 5.862, 4.785], [1.891, 1.746, 5.302], [0.491, 0.001, 7.409], [2.761, 5.766, 7.754], [6.354, 0.228, 5.56], [7.869, 1.699, 0.439], [7.13, 8.375, 1.535], [0.363, 1.844, 1.275], [8.055, 7.053, 5.947], [8.025, 0.598, 5.082], [2.519, 7.48, 4.626], [1.962, 0.452, 8.033], [2.053, 7.036, 6.314], [7.214, 8.125, 4.905], [4.954, 1.593, 0.616], [3.542, 8.206, 0.948], [8.783, 7.579, 7.882], [6.401, 6.845, 1.436], [0.612, 7.857, 0.236], [7.16, 1.406, 6.494], [2.526, 1.601, 6.846], [3.558, 7.828, 5.815], [4.235, 4.316, 4.804], [0.152, 6.277, 8.861], [8.881, 8.133, 4.91], [5.123, 5.019, 6.221], [7.172, 3.333, 0.416], [7.853, 5.862, 0.828], [5.309, 5.76, 4.74], [4.135, 3.163, 0.275], [6.284, 0.143, 7.255], [3.478, 4.437, 6.78], [8.906, 0.72, 2.475], [0.552, 4.091, 6.843], [2.237, 4.793, 0.131], [8.979, 3.138, 3.856], [6.402, 2.119, 3.022], [4.881, 0.65, 7.939], [4.861, 9.0, 0.284], [7.91, 0.922, 7.966], [4.225, 7.153, 4.281], [7.29, 3.112, 3.974], [2.802, 6.4, 3.452], [8.814, 8.316, 1.569], [0.312, 3.529, 2.162], [6.345, 7.835, 6.334], [8.156, 4.312, 3.04], [1.849, 2.195, 8.16], [4.269, 0.437, 1.729], [0.919, 3.611, 8.603], [1.14, 5.207, 8.035], [2.479, 4.256, 5.28], [4.453, 5.791, 7.541], [3.324, 1.96, 1.454], [1.787, 1.311, 0.572], [0.894, 2.386, 6.693], [8.029, 4.331, 1.394], [7.341, 0.943, 2.066]], "H": [[6.415, 5.694, 4.337], [5.717, 4.34, 2.281], [2.52, 5.362, 1.116], [0.411, 8.819, 2.598], [3.724, 7.103, 1.288], [3.301, 2.536, 2.485], [1.71, 1.796, 3.267], [8.043, 5.897, 5.738], [7.892, 6.769, 3.267], [5.539, 6.589, 2.159], [0.218, 3.954, 4.748], [6.8, 3.517, 4.955], [4.573, 5.389, 2.378], [4.682, 3.269, 4.527], [5.225, 5.705, 8.653], [1.362, 0.606, 4.891], [6.652, 7.757, 3.952], [2.369, 6.739, 2.438], [4.787, 8.008, 3.713], [5.87, 2.915, 7.825], [7.573, 5.242, 7.44], [5.452, 0.546, 4.882], [4.745, 2.027, 5.812], [6.465, 9.137, 2.31], [0.617, 5.809, 4.498], [6.108, 4.458, 6.57], [8.201, 5.332, 3.589], [4.822, 0.285, 2.75], [2.1, 0.069, 2.739], [4.649, 4.126, 0.716], [0.253, 7.738, 3.95], [0.917, 6.116, 2.101], [5.377, 1.828, 3.505], [2.866, 1.623, 4.619], [3.718, 9.083, 5.691], [8.545, 4.23, 6.729], [6.676, 3.903, 8.695], [1.281, 4.157, 2.057], [2.059, 8.433, 4.155], [6.749, 2.499, 6.45], [2.581, 3.975, 2.939]]}}, "run_times": ["melt and quenches on learned NEPs in LAMMPS, and an anneal on PET-MAD-S 1.6, 6 runs (128 atoms): 7,193 to 8,665 s each on 4 vCPUs (AMD EPYC).", "r²SCAN+rVV10 relaxation in VASP, 5 runs (128 atoms): 350 to 1,130 s each on 16 vCPUs (AMD EPYC, Intel Xeon).", "r²SCAN response to a field in VASP, 3 runs (128 atoms): 405 to 451 s each on 16 vCPUs (AMD EPYC, Intel Xeon).", "r²SCAN+rVV10 force constants in VASP, 3 runs (128 atoms): 336 to 571 s each on 16 vCPUs (AMD EPYC, Intel Xeon).", "r²SCAN+rVV10 elastic constants in VASP, 5 runs (128 atoms): 503 to 1,177 s each on 16 vCPUs (AMD EPYC).", "HSE06 levels in VASP, 3 runs (128 atoms): 50 to 62 s each on 16 vCPUs (AMD EPYC).", "r²SCAN optical spectrum in VASP, 3 runs (128 atoms): 149 to 232 s each on 16 vCPUs (AMD EPYC, Intel Xeon)."]}